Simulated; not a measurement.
{"formula": "KInSiSe2S", "space_group": "C2/m", "property": "relaxed structure and formation energy", "method": {"name": "r²SCAN+rVV10", "program": "dft"}, "notes": ["The hull is built from a list of measured and predicted phases of these elements, in the same method. Most of those were relaxed by a learned potential and then loosely by DFT, which in a few left the potential's cell as it was.", "A label such as Se1 counts that element's sites, in the structure's order.", "Our list of phases has no other structure of this formula, so none was compared.", "The gap in r²SCAN+rVV10 is typically 20 to 30% too narrow, by our tests."], "structure": {"cell": {"a": 12.748, "b": 6.695, "c": 9.455, "beta": 123.76}, "sites": [["K", "4i", 0.2202, 0, 0.835], ["In", "4i", 0.3857, 0, 0.599], ["Si", "4i", 0.1066, 0, 0.1775], ["Se", "4i", 0.0958, 0, 0.4048], ["Se", "4i", 0.306, 0, 0.2446], ["S", "4g", 0, 0.2416, 0]], "relaxed_in": "r²SCAN+rVV10", "before_relaxation": {"source": "a calculated one from the Open Quantum Materials Database", "space_group": "C2/m", "cell": {"a": 13.445, "b": 6.803, "c": 9.736, "beta": 125.15}, "sites": [["K", "4i", 0.1967, 0, 0.8205], ["In", "4i", 0.3902, 0, 0.5951], ["Si", "4i", 0.1089, 0, 0.1726], ["Se", "4i", 0.1109, 0, 0.4058], ["Se", "4i", 0.2989, 0, 0.2325], ["S", "4g", 0, 0.2398, 0]]}}, "values": {"formation_energy_eV_per_atom": -0.853, "energy_above_hull_meV_per_atom": 87, "cohesive_energy_eV_per_atom": 3.66, "band_gap_eV": 1.66, "gap_is_direct": false, "least_direct_gap_eV": 1.86, "density_g_per_cm3": 3.68, "volume_Å3_per_atom": 27.96, "magnetic_order": "none", "dimensions_of_bonding": 3, "is_polar": false, "nearest_neighbours_Å": {"Si–S": 2.18, "Si–Se": 2.23, "In–Se": 2.91, "K–Se": 3.35}, "neighbours": {"K": "5 Se at 3.35 to 3.45 Å and 2 S at 3.46 Å", "In": "5 Se at 2.91 to 3.36 Å", "Si": "2 S at 2.18 Å and 2 Se at 2.23 and 2.25 Å [SiS₂Se₂ tetrahedron, angles 96 to 113°]", "Se1": "1 Si at 2.23 Å, 3 In (1 at 3.08 and 2 at 3.36 Å) and 2 K at 3.35 and 3.45 Å", "Se2": "1 Si at 2.25 Å, 2 In at 2.91 and 3.34 Å and 3 K (1 at 3.39 and 2 at 3.41 Å)", "S": "2 Si at 2.18 Å (84° apart) and 2 K at 3.46 Å"}, "shortest_distances_of_other_pairs_Å": {"Si–Si": 2.92, "In–Si": 3.58, "In–S": 3.65, "K–In": 3.83}, "lowest_mixture_of_other_formulas": [{"formula": "KInSe2", "space_group": "I4/mcm", "share_of_atoms": 0.4, "formation_energy_eV_per_atom": -1.109, "structure_is_by_analogy": true}, {"formula": "K2Si2S5", "space_group": "C2/c", "share_of_atoms": 0.3, "formation_energy_eV_per_atom": -1.167, "structure_is_from": "OQMD"}, {"formula": "InSiSe3", "space_group": "P-31m", "share_of_atoms": 0.167, "formation_energy_eV_per_atom": -0.616, "structure_is_by_analogy": true}, {"formula": "InSe", "space_group": "R3m", "share_of_atoms": 0.067, "formation_energy_eV_per_atom": -0.654, "structure_is_from": "the Materials Project"}, {"formula": "Si", "share_of_atoms": 0.067}], "energy_above_that_mixture_meV_per_atom": 87}, "notes_on_the_results": {"notes": ["DFT reaches this structure both by itself and after a learned potential has taken the relaxation's first steps. No distortion of lower symmetry was looked for, except any that an order of spins or orbitals brings, so the crystal may be unstable against one.", "Through its 5 Se, In shares edges with 3 In and 1 Si, and corners with 2 In (In–Se–In 171°) and 3 Si. Through its 2 Se and 2 S, Si shares edges with 1 In and 1 Si, and corners with 3 In. That count leaves out K.", "The formation energy is relative to bcc K, fcc In, diamond Si, trigonal Se and orthorhombic S₈.", "The KInSe₂ in the mixture lies 14 meV per atom below a measured form, which is in space group C2/c (COD 1526917).", "No moments survive from a start with parallel spins.", "The band gap is indirect, from the zone-boundary point k = (0.5, 0.5, 0) to the zone-boundary point k = (0, 0, 0.5). The least direct gap lies at the zone-boundary point k = (0.5, 0.5, 0). Here k is in the reciprocal axes of the conventional cell."], "on_the_method": {"known_error": "On compounds with a large volume per atom in our tests, it missed measured formation enthalpies by 0.06 eV per atom and volumes by 1.7% on average. Its competing phases and elements may have used any of our builds. Put on one zero, their energies agreed within 0.13 meV per atom in nine of ten, but about one magnetic run in fifty ended in another state."}}, "run_times": {"relaxation_and_ground_state": ["The learned potential PET-MAD, first guess at the structure, which DFT may not use (12 atoms): 11 s on 4 vCPUs (Intel Xeon).", "r²SCAN+rVV10 single point, 2 runs (12 atoms, 30 k-points, spin-polarised): 11 s each on 4 vCPUs (AMD EPYC).", "r²SCAN+rVV10 single point (12 atoms, 120 k-points): 7 s on 16 vCPUs (Intel Xeon).", "r²SCAN+rVV10 relaxation (12 atoms, 30 k-points, 7 steps): 12 s on 16 vCPUs (Intel Xeon).", "r²SCAN+rVV10 relaxation (12 atoms, 18 k-points, 7 steps): 10 s on 4 vCPUs (AMD EPYC).", "r²SCAN+rVV10 single point with band energies (12 atoms, 36 k-points, bands at 77 k-points): 11 s on 16 vCPUs (Intel Xeon).", "r²SCAN+rVV10 single point with band energies (12 atoms, 36 k-points, bands at 23 k-points): 9 s on 4 vCPUs (AMD EPYC).", "Together these used 11 vCPU-minutes."]}}